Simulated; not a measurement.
{"formula": "Ta2MoZn", "space_group": "P4/mmm", "property": "plasma frequency and Fermi velocity", "method": {"name": "r²SCAN", "program": "The DFT code and BoltzTraP2 26.3.1", "known_error": "In our tests on 28 metals, its plasma frequencies missed the measured ones by 13% in the median and were mostly too high, most of all in the magnets Fe and FeSn, at 1.7 and 2.6 times the measured."}, "notes": ["BoltzTraP2 interpolated the bands from 1800 irreducible k-points. The sums over the Fermi surface are at 300 K, without spin–orbit coupling. The plasma frequency is Drude's, unscreened. All electrons are taken to have one mean free path λ, which isn't calculated. Correlations that make electrons heavier are left out."], "structure": {"cell": {"a": 3.273, "c": 6.092}, "sites": [["Ta", "2g", 0, 0, 0.2469], ["Mo", "1c", 0.5, 0.5, 0], ["Zn", "1d", 0.5, 0.5, 0.5]], "relaxed_in": "r²SCAN", "starting_structure": "a calculated one from the Alexandria database"}, "values": {"plasma_frequency_eV": 3.58, "rms_fermi_velocity_1e5_m_per_s": 5.21, "resistivity_times_mean_free_path_1e-16_ohm_m2": 20.8, "lowest_plasma_frequency_eV": 3.55, "highest_plasma_frequency_eV": 3.63, "resistivity_times_mean_free_path_along_best_axis_1e-16_ohm_m2": 20.4, "resistivity_times_mean_free_path_along_worst_axis_1e-16_ohm_m2": 21.0}, "ground_state": {"method": "r²SCAN", "program": "dft", "energy_above_hull_meV_per_atom": 74, "magnetic_order": "none"}, "notes_on_the_results": {"notes": ["The plasma frequency is 3.55 eV in the ab plane and 3.63 along c, with a root mean square of 3.58. On their own k-mesh, these sums have 0.29 states per eV and atom at the Fermi level.", "The resistivity times λ is 21.0 × 10⁻¹⁶ Ω m² in the ab plane and 20.4 along c, with a harmonic mean of 20.8."]}, "run_times": {"this_property": ["r²SCAN single point with band energies, 6 runs (4 atoms, 648 k-points): from 6 s (bands at 126 k-points) to 10 s (bands at 320 k-points) on 4 vCPUs (Intel Xeon), summing to 48 s.", "r²SCAN single point with band energies (4 atoms, 648 k-points, bands at 1,800 k-points): 4 s on 16 vCPUs (AMD EPYC).", "BoltzTraP2, band interpolation and Boltzmann transport, 4 runs (4 atoms, 5 bands): from 6 s (126 irreducible k-points) to 24 s (1,800 irreducible k-points) on 4 vCPUs (Intel Xeon), summing to 44 s.", "Together these used 7.2 vCPU-minutes."]}}